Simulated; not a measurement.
{"formula": "MgAl2O4", "space_group": "Fd-3m", "property": "the bulk modulus, at the volume where the RPA's energy is least", "method": {"name": "the RPA on the bulk modulus, starting from the crystal as relaxed in r²SCAN", "program": "VASP 6.6.1; our DFT code", "by_quantity": ["bulk modulus: RPA"], "in_general": "Exact exchange plus correlation in the random-phase approximation (RPA), on r²SCAN's orbitals, at five volumes, without vibrations. The ground state's own method gives the curve's shape. Against measurements listed by Goldzak et al. (2022) and Levämäki et al. (2014), it missed on average by 2% for seven simple insulators, 4% for ten nonmagnetic transition metals and 7% for five soft metals. r²SCAN missed by 3, 8 and 6%. VASP gives the exchange and correlation energies, or our DFT code for a soft metal, and in a check the other repeats them. Our own scripts choose the cells, combine and extrapolate the runs, and fit the curve.", "caveats": ["The correlation of the outer core of aluminium is left out. In our earlier tests, on PBE's orbitals, that left the volume too large by 0.7% in AlP, 1.1% in AlN and 2.5% in AlAs, and the error allows for it.", "The error is judged from the energies' scatter and their changes with the settings, and from the error of the volume, on which a modulus depends steeply. It leaves out the RPA's own error."]}, "notes": ["The correlation of the outer core of aluminium is left out. In our earlier tests, on PBE's orbitals, that left the volume too large by 0.7% in AlP, 1.1% in AlN and 2.5% in AlAs, and the error allows for it.", "The error is judged from the energies' scatter and their changes with the settings, and from the error of the volume, on which a modulus depends steeply. It leaves out the RPA's own error. The calculations went as far as 27 k-points."], "values": {"bulk_modulus_by_the_RPA_in_GPa": 203}, "structure": {"origin_choice": 2, "cell": {"a": 8.084}, "sites": [["Mg", "8a", 0.125, 0.125, 0.125], ["Al", "16d", 0.5, 0.5, 0.5], ["O", "32e", 0.2636, 0.2636, 0.2636]], "relaxed_in": "r²SCAN", "starting_structure": "a measured one from the Crystallography Open Database"}, "notes_on_the_results": {"notes": ["VASP calculated the energy by the RPA, with exact exchange, on r²SCAN's orbitals, at 7.72, 8.54, 9.43, 10.43 and 11.52 Å³ per atom. At each volume, r²SCAN relaxed the atoms.", "Bulk modulus by the RPA: 203 ± 11 GPa, at zero pressure and without vibrations. That is at 9.54 Å³ per atom, where its energy is least.", "From the same cells r²SCAN gives 201 GPa, at its own 9.43 Å³ per atom, and 192 at the RPA's volume. The two methods' own moduli differ by no more than the error, so this doesn't settle which is the larger.", "At those volumes the RPA's energy lies 315, 78, 0, 52 and 187 meV per atom above the lowest of them, and r²SCAN's figures are 270, 63, 0, 55 and 207.", "r²SCAN's curve is scaled and tilted to fit the RPA's energies, which scatter about it by 6.1 meV per atom. The symmetry is kept, so nothing here tests whether the crystal is stable."], "on_the_method": {"uncertainty_of_the_calculation": {"bulk modulus": "11 GPa"}}}, "run_times": {"this_calculation": ["Our DFT code, r²SCAN relaxation in a fixed cell, 3 runs (14 atoms, 7×7×7 k-mesh): from 7 s (1 step) to 12 s (3 steps) on 4 vCPUs, summing to 26 s.", "Our DFT code, r²SCAN relaxation in a fixed cell, 2 runs (14 atoms, 7×7×7 k-mesh): 5 s (4 steps) and 5 s (3 steps) on 16 vCPUs."]}}